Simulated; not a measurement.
{"formula": "Ca2CuRuO6", "space_group": "P2_1/c", "property": "phonon spectrum", "method": {"name": "harmonic phonons by finite displacements in r²SCAN", "program": "The DFT code for the forces and phonopy 4.13 for the dynamical matrices, with our own scripts for the force constants, their interpolation and the sums", "known_error": "In our tests of r²SCAN on magnetic insulators, mostly with a U, the highest optical frequency at Γ, without any longitudinal shift, was typically 1% from the measured one and at worst 35% (17 crystals), and the entropy, which lacks the spins' part, up to 22% too low (4). Those tests had phonopy's usual interpolation, and not this one, which hasn't been tested against measurement. It's least sure for the softest sound waves, which it can make too stiff or too soft, and so for the displacements, above all in layers, chains or molecules."}, "notes": ["The force constants are from frozen waves at 8 distinct wavevectors, on a superlattice that is at least 10 Å across.", "The sums over the modes are given whether or not the crystal survives to each temperature, and leave out anharmonicity, thermal expansion and the spins' part.", "The forces are those of its calculated ferrimagnetic order at 0 K.", "An instability between the calculated wavevectors could be missed, as could a weak one to a uniform strain.", "The Debye temperature is that of a Debye spectrum with the same mean frequency, and can lie far from the usual one, which rests on the sound waves.", "Wavevectors q are in the reciprocal axes of the conventional cell.", "The remaining notes are on the crystal's structure and ground state.", "r²SCAN binds monovalent Cu in oxides too weakly against divalent Cu and the metal, by about 0.1 eV for each Cu atom in our test against measurement. So it makes Cu₂O unstable against CuO and Cu, though the real one is stable.", "r²SCAN can choose the wrong magnetic order, or give one to a crystal that really has none."], "caution": "Some of these results are doubtful; see the notes after them.", "structure": {"cell": {"a": 5.322, "b": 5.499, "c": 9.24, "beta": 124.95}, "sites": [["Ca", "4e", 0.2343, 0.0587, 0.7486], ["Cu", "2a", 0, 0, 0], ["Ru", "2d", 0.5, 0, 0.5], ["O", "4e", 0.1582, 0.1977, 0.454], ["O", "4e", 0.2573, 0.7086, 0.451], ["O", "4e", 0.3454, 0.026, 0.2532]], "relaxed_in": "r²SCAN", "starting_structure": "a calculated one from the Alexandria database"}, "values": {"has_imaginary_modes": false, "highest_frequency_cm-1": 661, "optical_frequencies_at_gamma_cm-1": [104, 133, 136, 157, 164, 172, 173, 176, 181, 183, 193, 201, 206, 208, 209, 210, 216, 224, 225, 232, 258, 259, 260, 263, 274, 278, 278, 297, 319, 320, 324, 340, 347, 379, 387, 393, 393, 399, 430, 431, 440, 441, 454, 464, 466, 502, 514, 516, 528, 535, 544, 555, 561, 568, 600, 613, 660], "frequencies_at_zone_boundary_cm-1": {"q = (0, 0, 1/2)": [79, 79, 90, 90, 148, 148, 148, 148, 173, 173, 188, 188, 197, 197, 199, 199, 201, 201, 216, 216, 229, 229, 240, 240, 256, 256, 273, 273, 287, 287, 308, 308, 329, 329, 348, 348, 380, 380, 400, 400, 417, 417, 444, 444, 448, 448, 460, 460, 509, 509, 521, 521, 533, 533, 549, 549, 601, 601, 652, 652], "q = (1/2, 1/2, 1/2)": [92, 92, 106, 106, 142, 142, 147, 147, 155, 155, 170, 170, 176, 176, 187, 187, 188, 188, 214, 214, 229, 229, 242, 242, 267, 267, 279, 279, 297, 297, 325, 325, 337, 337, 351, 351, 383, 383, 414, 414, 417, 417, 430, 430, 463, 463, 467, 467, 516, 516, 539, 539, 547, 547, 565, 565, 576, 576, 628, 628], "q = (1/2, 0, 0)": [94, 110, 112, 118, 126, 136, 138, 147, 149, 158, 168, 172, 189, 206, 218, 218, 220, 222, 231, 236, 243, 243, 245, 247, 250, 258, 262, 271, 279, 283, 284, 301, 333, 335, 341, 350, 366, 388, 391, 397, 404, 405, 427, 448, 448, 453, 471, 475, 496, 506, 525, 529, 535, 549, 554, 565, 609, 611, 654, 656], "q = (0, 1/2, 0)": [99, 99, 118, 118, 130, 130, 148, 148, 159, 159, 172, 172, 190, 190, 197, 197, 212, 212, 221, 221, 239, 239, 243, 243, 264, 264, 278, 278, 287, 287, 323, 323, 327, 327, 353, 353, 376, 376, 405, 405, 420, 420, 431, 431, 446, 446, 466, 466, 507, 507, 520, 520, 548, 548, 563, 563, 594, 594, 646, 646], "q = (0, 1/2, 1/2)": [99, 99, 115, 115, 118, 118, 145, 145, 150, 150, 175, 175, 203, 203, 218, 218, 219, 219, 230, 230, 238, 238, 253, 253, 260, 260, 262, 262, 290, 290, 306, 306, 344, 344, 350, 350, 377, 377, 401, 401, 402, 402, 433, 433, 448, 448, 467, 467, 504, 504, 516, 516, 546, 546, 559, 559, 611, 611, 651, 651], "q = (1/2, 0, 1/2)": [100, 100, 106, 106, 128, 128, 143, 143, 155, 155, 176, 176, 195, 195, 204, 204, 216, 216, 231, 231, 242, 242, 247, 247, 252, 252, 274, 274, 284, 284, 298, 298, 323, 323, 349, 349, 385, 385, 390, 390, 412, 412, 438, 438, 459, 459, 466, 466, 507, 507, 525, 525, 542, 542, 563, 563, 597, 597, 650, 650], "q = (1/2, 1/2, 0)": [116, 116, 118, 118, 129, 129, 137, 137, 144, 144, 160, 160, 178, 178, 184, 184, 215, 215, 227, 227, 238, 238, 250, 250, 268, 268, 283, 283, 295, 295, 326, 326, 335, 335, 339, 339, 380, 380, 403, 403, 423, 423, 435, 435, 459, 459, 464, 464, 516, 516, 532, 532, 544, 544, 547, 547, 606, 606, 635, 635]}, "dispersion_cm-1": {"(ζ, 0, 0)": {"ζ = 0": [0, 0, 0, 104, 133, 136, 157, 164, 172, 173, 176, 181, 183, 193, 201, 206, 208, 209, 210, 216, 224, 225, 232, 258, 259, 260, 263, 274, 278, 279, 297, 319, 320, 324, 340, 347, 379, 387, 393, 393, 399, 430, 431, 440, 441, 454, 464, 466, 502, 514, 516, 528, 535, 544, 555, 561, 568, 600, 613, 660], "ζ = 1/4*": [69, 71, 108, 120, 132, 136, 148, 152, 158, 165, 171, 183, 188, 195, 201, 207, 212, 217, 225, 226, 238, 239, 240, 247, 247, 267, 268, 281, 285, 287, 298, 307, 312, 330, 346, 351, 383, 386, 398, 402, 407, 408, 435, 437, 444, 459, 461, 464, 495, 515, 519, 531, 533, 544, 556, 562, 581, 609, 637, 661], "ζ = 1/2": [94, 110, 112, 118, 126, 136, 138, 147, 149, 158, 168, 172, 189, 206, 218, 218, 220, 222, 231, 236, 243, 243, 245, 247, 250, 258, 262, 271, 279, 283, 284, 301, 333, 335, 341, 350, 366, 388, 391, 397, 404, 405, 427, 448, 448, 453, 471, 475, 496, 506, 525, 529, 535, 549, 554, 565, 609, 611, 654, 656]}, "(0, ζ, 0)": {"ζ = 0": [0, 0, 0, 104, 133, 136, 157, 164, 172, 173, 176, 181, 183, 193, 201, 206, 208, 209, 210, 216, 224, 225, 232, 258, 259, 260, 263, 274, 278, 279, 297, 319, 320, 324, 340, 347, 379, 387, 393, 393, 399, 430, 431, 440, 441, 454, 464, 466, 502, 514, 516, 528, 535, 544, 555, 561, 568, 600, 613, 660], "ζ = 1/4*": [53, 65, 101, 114, 130, 137, 150, 155, 160, 177, 182, 182, 186, 189, 195, 201, 203, 210, 216, 221, 228, 237, 244, 249, 253, 265, 271, 280, 287, 288, 310, 321, 326, 335, 336, 349, 383, 384, 388, 402, 407, 425, 431, 435, 445, 449, 464, 465, 505, 511, 512, 526, 545, 552, 557, 562, 566, 606, 624, 659], "ζ = 1/2": [99, 99, 118, 118, 130, 130, 148, 148, 159, 159, 172, 172, 190, 190, 197, 197, 212, 212, 221, 221, 239, 239, 243, 243, 264, 264, 278, 278, 287, 287, 323, 323, 327, 327, 353, 353, 376, 376, 405, 405, 420, 420, 431, 431, 446, 446, 466, 466, 507, 507, 520, 520, 548, 548, 563, 563, 594, 594, 646, 646]}, "(0, 0, ζ)": {"ζ = 0": [0, 0, 0, 104, 133, 136, 157, 164, 172, 173, 176, 181, 183, 193, 201, 206, 208, 209, 210, 216, 224, 225, 232, 258, 259, 260, 263, 274, 278, 279, 297, 319, 320, 324, 340, 347, 379, 387, 393, 393, 399, 430, 431, 440, 441, 454, 464, 466, 502, 514, 516, 528, 535, 544, 555, 561, 568, 600, 613, 660], "ζ = 1/4*": [43, 47, 79, 99, 124, 139, 156, 164, 168, 175, 186, 190, 194, 200, 201, 203, 206, 209, 211, 214, 221, 227, 232, 244, 258, 263, 265, 279, 283, 285, 303, 307, 321, 333, 343, 350, 378, 384, 397, 398, 408, 427, 427, 441, 444, 454, 461, 466, 504, 514, 514, 529, 533, 543, 549, 553, 576, 605, 632, 659], "ζ = 1/2": [79, 79, 90, 90, 148, 148, 148, 148, 173, 173, 188, 188, 197, 197, 199, 199, 201, 201, 216, 216, 229, 229, 240, 240, 256, 256, 273, 273, 287, 287, 308, 308, 329, 329, 348, 348, 380, 380, 400, 400, 417, 417, 444, 444, 448, 448, 460, 460, 509, 509, 521, 521, 533, 533, 549, 549, 601, 601, 652, 652]}}, "density_of_states": {"bin_width_cm-1": 40, "percent_of_modes": [0, 1, 5, 9, 10, 12, 9, 7, 7, 5, 8, 7, 5, 7, 3, 3, 2]}, "mean_frequency_cm-1": 328, "mean_frequency_by_element_cm-1": {"Ca": 217, "Cu": 222, "Ru": 240, "O": 398}, "debye_temperature_of_the_mean_frequency_K": 630, "widest_gap_cm-1": 19, "branch_groups": [{"branches": 36, "range_cm-1": [0, 356], "kinetic_energy_percent": {"O": 39, "Ca": 31, "Cu": 16, "Ru": 14}}, {"branches": 12, "range_cm-1": [366, 475], "kinetic_energy_percent": {"O": 88}}, {"branches": 12, "range_cm-1": [494, 661], "kinetic_energy_percent": {"O": 95}}], "zero_point_energy_meV_per_atom": 61.1, "vibrational_free_energy_meV_per_atom": {"50 K": 61, "100 K": 60, "200 K": 51, "298 K": 35, "600 K": -52, "1000 K": -224}, "vibrational_entropy_J_per_K_mol_atoms": {"50 K": 0.8, "100 K": 4.0, "200 K": 12.2, "298 K": 19.5, "600 K": 34.8, "1000 K": 47.1}, "isochoric_heat_capacity_J_per_K_mol_atoms": {"50 K": 2.2, "100 K": 7.8, "200 K": 16.0, "298 K": 19.9, "600 K": 23.5, "1000 K": 24.4}, "isochoric_specific_heat_at_298_K_J_per_g_K": 0.584, "mean_on_site_force_constant_N_per_m": {"Ca": 128, "Cu": 209, "Ru": 447, "O": 169}, "rms_displacement_along_one_axis_at_298_K_Å": {"Ca": 0.081, "Cu": 0.063, "Ru": 0.057, "O": 0.082}, "rms_displacement_along_one_axis_at_0_K_Å": {"Ca": 0.048, "Cu": 0.037, "Ru": 0.031, "O": 0.057}, "rms_displacement_by_axis_at_298_K_Å": {"Ca": {"a": 0.082, "b": 0.079, "c": 0.083}, "Cu": {"a": 0.065, "b": 0.064, "c": 0.062}, "Ru": {"a": 0.059, "b": 0.057, "c": 0.058}, "O": {"a": 0.081, "b": 0.082, "c": 0.082}}}, "ground_state": {"method": "r²SCAN", "program": "dft", "energy_above_hull_meV_per_atom": 31, "magnetic_order": "ferrimagnetic"}, "notes_on_the_results": {"notes": ["For the interpolation, each force constant is shared among its pair's periodic images, with weights that fall as the seventh power of their distance, and the shares are then adjusted to meet Born and Huang's conditions of rotational invariance and zero stress. That leaves the modes at the superlattice's own wavevectors as they were calculated.", "With so small a gap the electrons are smeared by 0.15 eV, as a metal's are, which can put some of them across it.", "The band gap in r²SCAN is too small for Born charges, so the LO–TO splitting is left out near Γ, and the top of each band of modes may be too low. So may the highest frequency, and any gap between the bands may be too wide or not be real.", "The zone's boundary is listed only where a wave doubles the cell. The softest mode there has 33% of its kinetic energy on Ru, 27% on O, 23% on Ca and 17% on Cu, and moves the atoms mostly along a.", "The dispersion's lines are in the reciprocal axes of the conventional cell, and run from Γ up to the wave that doubles the primitive cell. A point with * is interpolated, which is least sure for the lowest branches, and can make a real mode imaginary, or an imaginary one real. Without the LO–TO splitting, its longitudinal modes may be too low at ζ = 0, and any interpolated point is less sure.", "The remaining notes are on the crystal's structure and ground state.", "Without a U, the gap in r²SCAN of a compound with moments on an open d shell can be several times too narrow.", "The ground state leaves out spin–orbit coupling, which is strong on Ru, and can change or remove the moments, and with them the order and any gap."]}, "run_times": {"this_property": ["r²SCAN single point, 145 runs (spin-polarised): from 23 s (20 atoms, 192 k-points) to 4.2 min (40 atoms, 96 k-points) on 16 vCPUs, summing to 4.8 h.", "phonopy, phonon spectrum and thermal properties from given force constants (20 atoms): 3 s on 4 vCPUs (Intel Xeon).", "phonopy, phonon spectrum and thermal properties from given force constants (20 atoms): 3 s on 1 vCPU (Intel Xeon).", "phonopy, phonon density of states from given force constants (20 atoms): 1 s on 1 vCPU (Intel Xeon).", "phonopy, phonon dispersion from given force constants (20 atoms): 1 s on 1 vCPU (Intel Xeon).", "Together these used 77 vCPU-hours."]}}